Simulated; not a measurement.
{"formula": "In", "space_group": "P4_132", "property": "electric field gradients and quadrupole couplings", "method": {"name": "r²SCAN", "program": "dft", "known_error": "In our tests on 74 crystals, 83 quadrupole couplings of various elements lay typically 10% from the measured ones, and within 25% four times in five, though small ones can be far off."}, "notes": ["The gradients are for atoms at rest. Vzz is the tensor's principal value of largest size. A coupling is the size of eQVzz/h, for the isotope's tabulated quadrupole moment Q (Stone, IAEA, INDC(NDS)-0833, 2021). A site's number counts its element's sites in the structure's order.", "Spin–orbit coupling is left out, which can move the gradients at and beside In. In our tests it moved some heavy elements' by next to nothing, and Bi's in Bi₂Se₃ by over half."], "caution": "Some of these results are doubtful; see the notes after them.", "structure": {"cell": {"a": 8.15}, "sites": [["In", "8c", 0.0378, 0.0378, 0.0378], ["In", "12d", 0.125, 0.1811, 0.4311]], "relaxed_in": "r²SCAN", "starting_structure": "a calculated one from the Open Quantum Materials Database"}, "values": {"sites": {"In1": {"Vzz_1e21_V_per_m2": 0.78, "asymmetry": 0.0, "Vzz_axis": "along ⟨111⟩", "isotope": "115In", "quadrupole_coupling_size_MHz": 14.6, "highest_NQR_line_MHz": 2.44}, "In2": {"Vzz_1e21_V_per_m2": -4.7, "asymmetry": 0.08, "Vzz_axis": "along ⟨110⟩ (towards a neighbouring In)", "isotope": "115In", "quadrupole_coupling_size_MHz": 87.8, "highest_NQR_line_MHz": 14.6}}}, "ground_state": {"method": "r²SCAN", "program": "dft", "energy_above_hull_meV_per_atom": 23, "magnetic_order": "none"}, "notes_on_the_results": {"notes": ["At In1, a coarser mesh of k-points changes the gradient by 17%.", "At In2, a coarser mesh of k-points changes the gradient by 7%.", "By Löwdin's projections, In1's p orbital along the axis of Vzz holds 0.59 electrons, and the two across it 0.59 each on average; In2's p orbital along the axis of Vzz holds 0.60 electrons, and the two across it 0.52 each on average. These counts move charge from anions to cations, so they compare only between sites with like neighbours, and to about 0.03 electron. In our tests an imbalance of under 0.2 electron followed the gradient poorly.", "The remaining notes are on the crystal's structure and ground state.", "Another structure of this formula, a measured one (COD 2100456) in space group I4/mmm, lies 23 meV per atom below the crystal."]}, "run_times": {"this_property": ["r²SCAN single point with electric field gradients, 2 runs (20 atoms): 18 s (256 k-points) and 30 s (500 k-points) on 16 vCPUs (Intel Xeon).", "r²SCAN single point (20 atoms, 256 k-points): 29 s on 16 vCPUs (Intel Xeon).", "Together these used 21 vCPU-minutes."]}}